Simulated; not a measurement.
{"material": "amorphous Hf₀.₉Zr₀.₁O₁.₇₁N₀.₁₉ on Si", "family": "amorphous insulators on silicon, germanium and other cubic channels", "design": {"channel": "Si", "host": "Hf", "guest": "Zr", "share": 0.1, "nitrogen": 0.1}, "what": "one cell of amorphous Hf₀.₉Zr₀.₁O₁.₇₁N₀.₁₉", "formula": "Hf31Zr3N6O59", "method": "Quenched from the melt with the learned potential PET-MAD, which also gave the vibrations, and relaxed with its cell in r²SCAN (our DFT code). The gap with vibrations is from one snapshot, so its difference from the gap at rest is noisy. A gap is at Γ. It passes over one filled level for every 20 anions, and up to as many empty ones that are spread over fewer than ten atoms. The optical permittivity is from r²SCAN in VASP.", "check_against_measurements": {"summary": "This method failed its check, against internal photoemission from one group on 12 channels and photoemission from seven groups on silicon. Between channels, a change in the insulator's conduction edge over the channel's valence edge was 0.68 eV off (root mean square), where 0.5 was allowed and predicting no change gives 0.70. A change of insulator was 0.69 eV off for electrons, against 0.64, and 0.87 for holes, against 0.92. Without silica, both were about twice as far off as predicting no change. Against internal photoemission, the conduction edges of insulators other than silica lay 0.5 eV too low on silicon, on average, and 0.5 eV too high on germanium. Barriers for holes were 0.7 eV too high on average, and Al₂O₃'s and HfO₂'s on silicon 0.9 to 2.3 eV too high. Nine of the alloy channels weren't compared, SiGe among them. The channel's gap, which the barrier for electrons subtracts, is unchecked, as are the density, the permittivity and the bonds.", "properties": {}}, "caveats": ["By our own rule, a cell is partly crystallised if its cations' strongest Bragg peak is over half a perfect crystal's. Glassy ones have 0.15 to 0.4 of it, and some lie between.", "The hybrid's gaps of these glasses can miss those of real films by about 2 eV either way. Silica's is 9.9 eV against a measured 8.9 (Afanas'ev and Stesmans, 2000)."], "quench_ps": 13.8, "partly_crystallised": false, "density_g_cm3": 8.693, "optical_permittivity_zz": 4.386, "gap_ev": {"r2scan": 3.817, "hse06": 4.694, "dielectric_dependent_pbe0": 5.264, "dielectric_dependent_pbe0_with_vibrations": 5.039}, "cations": {"Hf": {"anions_around": 6.323, "median_bond_angstrom": 2.107}, "Zr": {"anions_around": 6.667, "median_bond_angstrom": 2.199}}, "largest_force_left_ev_angstrom": 0.035, "structure_from_learned_potential": {"lattice_angstrom": [[10.936, 0.0, 0.0], [0.0, 10.936, 0.0], [0.0, 0.0, 10.936]], "sites_fractional": [["O", 0.0467, 0.5585, 0.235], ["Hf", 0.9048, 0.86, 0.9254], ["N", 0.1917, 0.3989, 0.3508], ["O", 0.2794, 0.4127, 0.1109], ["Hf", 0.5466, 0.204, 0.3333], ["Zr", 0.1616, 0.791, 0.4999], ["N", 0.9126, 0.0293, 0.2784], ["Hf", 0.9228, 0.1768, 0.401], ["O", 0.1253, 0.6056, 0.5353], ["O", 0.9954, 0.255, 0.2307], ["Hf", 0.4524, 0.9226, 0.9521], ["O", 0.8075, 0.7391, 0.8298], ["O", 0.7393, 0.5173, 0.0634], ["O", 0.9921, 0.724, 0.0492], ["O", 0.2472, 0.646, 0.0939], ["Hf", 0.8871, 0.5971, 0.135], ["Hf", 0.5541, 0.2274, 0.8678], ["Hf", 0.2223, 0.5453, 0.6868], ["O", 0.4365, 0.8513, 0.2884], ["Hf", 0.4915, 0.7433, 0.4363], ["O", 0.4813, 0.5673, 0.0903], ["O", 0.3938, 0.6258, 0.3133], ["O", 0.2845, 0.099, 0.6187], ["Hf", 0.7421, 0.4337, 0.4162], ["N", 0.8409, 0.9763, 0.7988], ["O", 0.8528, 0.1487, 0.5884], ["O", 0.9837, 0.7467, 0.4031], ["O", 0.735, 0.2328, 0.7904], ["O", 0.4628, 0.3699, 0.9602], ["Zr", 0.4335, 0.7307, 0.7339], ["O", 0.4781, 0.1006, 0.9852], ["O", 0.6754, 0.2871, 0.0026], ["Hf", 0.7761, 0.6087, 0.7018], ["N", 0.3159, 0.8935, 0.085], ["N", 0.2159, 0.365, 0.6398], ["O", 0.7998, 0.9238, 0.0555], ["O", 0.96, 0.4428, 0.0536], ["O", 0.3667, 0.9353, 0.7758], ["O", 0.8221, 0.7679, 0.2301], ["Hf", 0.1022, 0.393, 0.1678], ["Hf", 0.1825, 0.9675, 0.7293], ["Hf", 0.5913, 0.4197, 0.0999], ["Hf", 0.4382, 0.0089, 0.5938], ["O", 0.0916, 0.1148, 0.7817], ["O", 0.5596, 0.8335, 0.0851], ["O", 0.1312, 0.2616, 0.0214], ["Hf", 0.4105, 0.7283, 0.1511], ["O", 0.5124, 0.2988, 0.7026], ["Hf", 0.685, 0.9128, 0.1955], ["Hf", 0.9827, 0.8688, 0.2445], ["O", 0.532, 0.8396, 0.6022], ["O", 0.3661, 0.1242, 0.3747], ["O", 0.6507, 0.8326, 0.37], ["O", 0.0581, 0.938, 0.0825], ["O", 0.4353, 0.3665, 0.4521], ["O", 0.8357, 0.5571, 0.3123], ["O", 0.4447, 0.2908, 0.196], ["Hf", 0.0216, 0.1225, 0.1052], ["Hf", 0.9076, 0.1423, 0.7698], ["O", 0.7748, 0.7859, 0.5944], ["O", 0.8614, 0.5687, 0.5373], ["O", 0.5965, 0.6109, 0.7], ["Hf", 0.1751, 0.7938, 0.0104], ["O", 0.2267, 0.1132, 0.164], ["O", 0.9068, 0.1687, 0.9755], ["O", 0.9217, 0.3676, 0.429], ["O", 0.3353, 0.8784, 0.4883], ["Hf", 0.3603, 0.4433, 0.2971], ["Zr", 0.2425, 0.2508, 0.4924], ["O", 0.0899, 0.1653, 0.4604], ["O", 0.3581, 0.7257, 0.9153], ["O", 0.6074, 0.0726, 0.2322], ["O", 0.3114, 0.2185, 0.8714], ["O", 0.6779, 0.4023, 0.5862], ["Hf", 0.0148, 0.5261, 0.4145], ["O", 0.6225, 0.3931, 0.2793], ["Hf", 0.3341, 0.5284, 0.9566], ["O", 0.5689, 0.8267, 0.8402], ["Hf", 0.3228, 0.2287, 0.0519], ["O", 0.9714, 0.3193, 0.8055], ["O", 0.6308, 0.6037, 0.4427], ["O", 0.7237, 0.2399, 0.4145], ["O", 0.5549, 0.1168, 0.5025], ["O", 0.7981, 0.4837, 0.8208], ["Hf", 0.5024, 0.4668, 0.6161], ["Hf", 0.3021, 0.9804, 0.2739], ["Hf", 0.157, 0.3045, 0.8138], ["Hf", 0.6976, 0.89, 0.7257], ["O", 0.1583, 0.8783, 0.3189], ["Hf", 0.7896, 0.718, 0.4215], ["O", 0.0816, 0.9151, 0.5916], ["O", 0.0944, 0.8606, 0.8582], ["O", 0.396, 0.5368, 0.7697], ["O", 0.5892, 0.058, 0.7198], ["O", 0.2458, 0.7464, 0.6826], ["Hf", 0.8412, 0.3583, 0.9368], ["O", 0.4014, 0.6197, 0.5588], ["Hf", 0.6752, 0.2117, 0.6087], ["N", 0.1784, 0.4918, 0.8602]]}, "structure_after_r2scan": {"lattice_angstrom": [[10.898, 0.008, 0.034], [0.008, 10.852, -0.135], [0.034, -0.135, 11.042]], "sites_fractional": [["O", 0.0485, 0.554, 0.2315], ["Hf", 0.9011, 0.8567, 0.9234], ["N", 0.1867, 0.3953, 0.3498], ["O", 0.2741, 0.4158, 0.1121], ["Hf", 0.5421, 0.2093, 0.3359], ["Zr", 0.1609, 0.7904, 0.5012], ["N", 0.8712, 0.0049, 0.307], ["Hf", 0.9144, 0.169, 0.4012], ["O", 0.1288, 0.6038, 0.534], ["O", 0.9972, 0.2281, 0.22], ["Hf", 0.4574, 0.9216, 0.9622], ["O", 0.8026, 0.7411, 0.8209], ["O", 0.7409, 0.5179, 0.0582], ["O", 0.9915, 0.7184, 0.0391], ["O", 0.2499, 0.6505, 0.0964], ["Hf", 0.8896, 0.5949, 0.1332], ["Hf", 0.5545, 0.2256, 0.8622], ["Hf", 0.2235, 0.5477, 0.688], ["O", 0.4221, 0.8565, 0.3001], ["Hf", 0.4871, 0.7472, 0.441], ["O", 0.4813, 0.5678, 0.0987], ["O", 0.3909, 0.628, 0.319], ["O", 0.2799, 0.0969, 0.617], ["Hf", 0.7442, 0.4328, 0.4137], ["N", 0.8401, 0.9761, 0.8], ["O", 0.852, 0.1447, 0.5844], ["O", 0.9874, 0.7399, 0.401], ["O", 0.7395, 0.2371, 0.7844], ["O", 0.4624, 0.3729, 0.9616], ["Zr", 0.4343, 0.7343, 0.7374], ["O", 0.48, 0.1031, 0.9862], ["O", 0.6748, 0.2885, 0.9946], ["Hf", 0.7763, 0.6032, 0.6937], ["N", 0.3153, 0.8951, 0.0898], ["N", 0.2184, 0.3651, 0.6367], ["O", 0.8012, 0.9259, 0.0563], ["O", 0.9577, 0.4312, 0.058], ["O", 0.3688, 0.938, 0.7809], ["O", 0.8266, 0.7636, 0.2271], ["Hf", 0.0997, 0.3831, 0.1702], ["Hf", 0.1848, 0.9586, 0.7317], ["Hf", 0.5935, 0.42, 0.0997], ["Hf", 0.4391, 0.0114, 0.6074], ["O", 0.0944, 0.11, 0.7849], ["O", 0.5591, 0.8383, 0.0956], ["O", 0.137, 0.2628, 0.0096], ["Hf", 0.4123, 0.7331, 0.159], ["O", 0.5161, 0.3055, 0.7027], ["Hf", 0.6983, 0.9223, 0.2057], ["Hf", 0.9802, 0.8703, 0.2566], ["O", 0.5369, 0.8427, 0.6057], ["O", 0.3588, 0.1349, 0.3663], ["O", 0.6449, 0.8258, 0.3647], ["O", 0.0587, 0.937, 0.0991], ["O", 0.4392, 0.3741, 0.4465], ["O", 0.8342, 0.5557, 0.3086], ["O", 0.4451, 0.2971, 0.195], ["Hf", 0.0351, 0.1232, 0.0782], ["Hf", 0.9104, 0.1395, 0.7629], ["O", 0.7773, 0.7827, 0.5904], ["O", 0.8641, 0.5647, 0.5306], ["O", 0.5972, 0.614, 0.7012], ["Hf", 0.1741, 0.7933, 0.0136], ["O", 0.2316, 0.1197, 0.1505], ["O", 0.9075, 0.1695, 0.9648], ["O", 0.9224, 0.3634, 0.4136], ["O", 0.3356, 0.8727, 0.5091], ["Hf", 0.3559, 0.4458, 0.296], ["Zr", 0.2373, 0.2449, 0.4895], ["O", 0.0848, 0.159, 0.4557], ["O", 0.3589, 0.7293, 0.9173], ["O", 0.6011, 0.0751, 0.2347], ["O", 0.3214, 0.2192, 0.8643], ["O", 0.6826, 0.4067, 0.5867], ["Hf", 0.0177, 0.5259, 0.4107], ["O", 0.6343, 0.3856, 0.2731], ["Hf", 0.3358, 0.5313, 0.9574], ["O", 0.5703, 0.8294, 0.8428], ["Hf", 0.3295, 0.2346, 0.0447], ["O", 0.9767, 0.3164, 0.8008], ["O", 0.6303, 0.602, 0.447], ["O", 0.7202, 0.2381, 0.4186], ["O", 0.5439, 0.1226, 0.5062], ["O", 0.8133, 0.4898, 0.8164], ["Hf", 0.5036, 0.47, 0.6144], ["Hf", 0.2952, 0.989, 0.2666], ["Hf", 0.1629, 0.3013, 0.8064], ["Hf", 0.7004, 0.8855, 0.7251], ["O", 0.1555, 0.8928, 0.3316], ["Hf", 0.7874, 0.7167, 0.4181], ["O", 0.0767, 0.9102, 0.5974], ["O", 0.0926, 0.8699, 0.8679], ["O", 0.3971, 0.5404, 0.7705], ["O", 0.5884, 0.0648, 0.7247], ["O", 0.239, 0.7483, 0.694], ["Hf", 0.8418, 0.3591, 0.9298], ["O", 0.3998, 0.6231, 0.5648], ["Hf", 0.6747, 0.2146, 0.6075], ["N", 0.1831, 0.4908, 0.8599]]}, "run_times": ["r²SCAN and HSE06 on the channel's crystal in our DFT code (8 atoms): 26 s on 16 vCPUs (Intel Xeon).", "melt, quench and vibrations of the glass with PET-MAD, 6 runs (99 atoms): 2,649 to 2,935 s each on 4 vCPUs (AMD EPYC).", "r²SCAN relaxation of the glass in our DFT code, 6 runs (99 atoms): 264 to 1,214 s each on 16 vCPUs (AMD EPYC, Intel Xeon).", "levels of the glass in our DFT code, once with HSE06 and twice with dielectric-dependent PBE0, 6 runs (99 atoms): 706 to 851 s each on 16 vCPUs (AMD EPYC, Intel Xeon).", "melt and quench of the insulator on the channel with PET-MAD, 10 runs (216 atoms): 578 to 5,066 s each on 16 vCPUs (AMD EPYC, Intel Xeon).", "r²SCAN relaxation of the stack in our DFT code, 10 runs (216 atoms): 151 to 537 s each on 16 vCPUs (AMD EPYC, Intel Xeon)."]}